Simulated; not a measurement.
{"formula": "KGdW2O8", "space_group": "C2/c", "property": "Bader charges", "method": {"name": "r²SCAN, with Bader's analysis of the density", "program": "our DFT code", "known_error": "In our tests on over 100 crystals, our DFT code's and VASP's mean charges of an element differed by 0.01 e in the median, and by about 0.3 e at most, in perchlorates, where our DFT code's match a calculation with all the electrons."}, "notes": ["Sites are numbered by element in the order of the structure's list, and are given only where an element's atoms differ by 0.05 e or more.", "A Bader charge is not an oxidation state: in a salt it's usually smaller, and in an alloy it also counts how the atoms share the space.", "Our own script averages the atoms' charges, and gives any maximum of the density on a bond between two like atoms of a non-metal or metalloid to those atoms.", "The values leave out spin–orbit coupling.", "The remaining notes are on the crystal's structure and ground state.", "In a wide-gap oxide of Ti, V, Nb, Ta, Mo or W, the gap in r²SCAN is typically 0 to 15% below the measured edge of absorption, by our tests.", "r²SCAN can choose the wrong magnetic order, or give one to a crystal that really has none."], "caution": "The crystal's structure or ground state is in some doubt; see the notes after the results.", "values": {"mean_charges_e": {"K": 0.89, "Gd": 2.26, "W": 3.08, "O": -1.16}, "charges_of_unlike_sites_e": {"O1": -1.25, "O2": -1.12, "O3": -1.11, "O4": -1.17}, "mean_basin_volumes_Å3": {"K": 18.8, "Gd": 14.1, "W": 9.2, "O": 13.7}}, "structure": {"cell": {"a": 10.718, "b": 10.46, "c": 7.593, "beta": 130.83}, "sites": [["K", "4e", 0, 0.2009, 0.25], ["Gd", "4e", 0, 0.7725, 0.25], ["W", "8f", 0.1954, 0.4993, 0.2361], ["O", "8f", 0.0241, 0.3928, 0.9729], ["O", "8f", 0.1274, 0.0796, 0.6875], ["O", "8f", 0.1904, 0.4256, 0.4428], ["O", "8f", 0.2277, 0.1568, 0.1293]], "relaxed_in": "r²SCAN", "starting_structure": "a measured one from the Crystallography Open Database"}, "ground_state": {"method": "r²SCAN", "program": "our DFT code", "energy_above_hull_meV_per_atom": 0, "magnetic_order": "antiferromagnetic", "kind_of_order_is_decided_in_this_method": false}, "notes_on_the_results": {"notes": ["The remaining notes are on the crystal's structure and ground state.", "The magnetic order is undecided, since the lowest states are too close to rank with confidence.", "The gap depends on the order: in r²SCAN and on the same k-points, another state, with a net moment of 7.0 μB per formula unit, has a gap that is 0.06 eV narrower."]}, "run_times": {"this_property": ["Our DFT code, r²SCAN single point with Bader charges (24 atoms, 5×5×5 k-mesh, spin-polarised): 79 s on 16 vCPUs (AMD EPYC)."]}}